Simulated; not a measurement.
{"formula": "Sr2Au6Si", "space_group": "Fm-3m", "property": "Bader charges", "method": {"name": "r²SCAN, with Bader's analysis of the density", "program": "our DFT code", "known_error": "In our tests on over 100 crystals, our DFT code's and VASP's mean charges of an element differed by 0.01 e in the median, and by about 0.3 e at most, in perchlorates, where our DFT code's match a calculation with all the electrons."}, "notes": ["A Bader charge is not an oxidation state: in a salt it's usually smaller, and in an alloy it also counts how the atoms share the space.", "Our own script averages the atoms' charges, and gives any maximum of the density on a bond between two like atoms of a non-metal or metalloid to those atoms.", "Electrons between the atoms, as in an electride, count as an atom's unless the density has a maximum there.", "The values leave out spin–orbit coupling."], "values": {"mean_charges_e": {"Sr": 1.46, "Au": -0.67, "Si": 1.12}, "mean_basin_volumes_Å3": {"Sr": 17.4, "Au": 24.8, "Si": 11.0}}, "structure": {"cell": {"a": 9.204}, "sites": [["Sr", "8c", 0.25, 0.25, 0.25], ["Au", "24e", 0.2725, 0, 0], ["Si", "4a", 0, 0, 0]], "relaxed_in": "r²SCAN", "starting_structure": "a calculated one from the Alexandria database"}, "ground_state": {"method": "r²SCAN", "program": "our DFT code", "energy_above_hull_meV_per_atom": 67, "magnetic_order": "none"}, "run_times": {"this_property": ["Our DFT code, r²SCAN single point with Bader charges (9 atoms, 8×8×8 k-mesh): 14 s on 4 vCPUs (AMD EPYC)."]}}